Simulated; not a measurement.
{"formula": "C24H26Cl14N4Si", "space_group": "C2/m", "property": "relaxed structure and formation energy", "method": {"name": "r²SCAN+rVV10", "program": "dft", "known_error": "On molecular and organic crystals with hydrogen in our tests, none with a Hubbard U, it put 14 formation energies 0.1 eV per atom below their measured enthalpies, and made volumes 5% too small, on average. Its competing phases and elements may have used any of our builds. Put on one zero, their energies agreed within 0.13 meV per atom in nine of ten, but about one magnetic run in fifty ended in another state."}, "notes": ["The hull is built from a list of measured and predicted phases of these elements, in the same method. Most of those were relaxed by a learned potential and then loosely by DFT, which in a few left the potential's cell as it was.", "The formation energy leaves out zero-point energy, which matters with so much hydrogen.", "The cohesive energy is relative to free atoms, and not to free molecules.", "An organic compound can lie far above the hull and still keep, since its bonds change only over high barriers.", "The groups are judged by their atoms' distances, and leave out bonds to metals.", "A label such as N1 counts that element's sites, in the structure's order.", "The formation energy is relative to N₂ molecules, H₂ molecules, diamond Si, graphite and Cl₂ molecules.", "Our list of phases has no other structure of this formula, so none was compared.", "In a crystal of molecules, the gap in r²SCAN+rVV10 was typically 35 to 45% narrower than by G₀W₀ in our tests."], "values": {"formation_energy_eV_per_atom": -0.173, "energy_above_hull_meV_per_atom": 312, "cohesive_energy_eV_per_atom": 4.35, "band_gap_eV": 2.93, "gap_is_direct": true, "least_direct_gap_eV": 2.93, "density_g_per_cm3": 1.62, "volume_Å3_per_atom": 13.28, "magnetic_order": "none", "covalent_groups_of_non_metals_per_formula_unit": {"C20H22N4Si": 1, "CHCl3": 4}, "dimensions_of_bonding": 0, "is_polar": false, "nearest_neighbours_Å": {"H–C": 1.08, "N–C": 1.34, "H–Si": 1.48, "C–Cl": 1.77, "H–Cl": 2.22}, "neighbours": {"N1 and N2": "2 C at 1.34 to 1.35 Å (120° apart) and 1 Si at 1.97 Å", "H1, H2, H4, H5, H6, H7, H8, H9 and H10": "1 C at 1.08 to 1.09 Å", "H3": "1 Si at 1.48 Å", "Si": "2 H at 1.48 Å (180° apart) and 4 N at 1.97 Å [SiH₂N₄ octahedron]", "C1, C3, C5, C6 and C8": "1 H at 1.08 to 1.09 Å and 2 C at 1.38 to 1.39 Å (C–C–C 119 to 120°)", "C2, C4 and C7": "1 H at 1.09 Å, 1 N at 1.34 to 1.35 Å and 1 C at 1.38 Å (N–C–C 122°)", "C9": "1 H at 1.09 Å and 3 Cl (2 at 1.77 and 1 at 1.78 Å)", "Cl1": "2 H at 2.22 Å (105° apart)", "Cl2, Cl3 and Cl4": "1 C at 1.77 to 1.78 Å"}, "lowest_mixture_of_other_formulas": [{"formula": "NH4(HCl)3Cl", "space_group": "R3c", "share_of_atoms": 0.348, "formation_energy_eV_per_atom": -0.674, "structure_is_by_analogy": true}, {"formula": "C", "share_of_atoms": 0.333}, {"formula": "NH4Cl", "space_group": "P-43m", "share_of_atoms": 0.174, "formation_energy_eV_per_atom": -0.706, "structure_is_from": "the Materials Project"}, {"formula": "CH4", "space_group": "I-43m", "share_of_atoms": 0.072, "formation_energy_eV_per_atom": -0.258, "structure_is_from": "the Materials Project"}, {"formula": "SiCl4", "space_group": "P2_1/c", "share_of_atoms": 0.072, "formation_energy_eV_per_atom": -1.5, "structure_is_from": "the Materials Project"}], "energy_above_that_mixture_meV_per_atom": 312}, "structure": {"cell": {"a": 10.425, "b": 14.852, "c": 12.056, "beta": 100.97}, "sites": [["N", "4g", 0, 0.1326, 0], ["N", "4i", 0.1321, 0, 0.1411], ["H", "4g", 0, 0.3917, 0], ["H", "4i", -0.0102, 0, 0.2391], ["H", "4i", 0.1047, 0, 0.9331], ["H", "4i", 0.151, 0, 0.4219], ["H", "4i", 0.2843, 0, 0.0527], ["H", "4i", 0.3889, 0, 0.4154], ["H", "4i", 0.4574, 0, 0.2263], ["H", "8j", 0.15, 0.3051, 0.8997], ["H", "8j", 0.1461, 0.1372, 0.906], ["H", "8j", 0.1878, 0.3813, 0.2554], ["Si", "2a", 0, 0, 0], ["C", "4g", 0, 0.3188, 0], ["C", "4i", 0.0944, 0, 0.2417], ["C", "4i", 0.1843, 0, 0.3421], ["C", "4i", 0.2602, 0, 0.1367], ["C", "4i", 0.3166, 0, 0.338], ["C", "4i", 0.3553, 0, 0.234], ["C", "8j", 0.082, 0.1781, 0.9467], ["C", "8j", 0.0838, 0.2711, 0.9448], ["C", "8j", 0.2203, 0.3338, 0.3244], ["Cl", "4i", 0.3373, 0, 0.859], ["Cl", "8j", 0.1129, 0.1437, 0.6207], ["Cl", "8j", 0.124, 0.3504, 0.4289], ["Cl", "8j", 0.2009, 0.2221, 0.2715]], "relaxed_in": "r²SCAN+rVV10", "before_relaxation": {"source": "a measured one from the Crystallography Open Database", "space_group": "C2/m", "cell": {"a": 10.508, "b": 14.833, "c": 12.508, "beta": 99.77}, "sites": [["N", "4g", 0, 0.1328, 0], ["N", "4i", 0.1272, 0, 0.1343], ["H", "4g", 0, 0.3825, 0], ["H", "4i", 0.0002, 0, 0.2351], ["H", "4i", 0.095, 0, 0.9425], ["H", "4i", 0.1489, 0, 0.3947], ["H", "4i", 0.283, 0, 0.062], ["H", "4i", 0.3702, 0, 0.3877], ["H", "4i", 0.437, 0, 0.2172], ["H", "8j", 0.1361, 0.3023, 0.9054], ["H", "8j", 0.1369, 0.1461, 0.9088], ["H", "8j", 0.1934, 0.3832, 0.2674], ["Si", "2a", 0, 0, 0], ["C", "4g", 0, 0.3185, 0], ["C", "4i", 0.0898, 0, 0.2316], ["C", "4i", 0.1779, 0, 0.3267], ["C", "4i", 0.2559, 0, 0.1308], ["C", "4i", 0.3084, 0, 0.3227], ["C", "4i", 0.3478, 0, 0.2223], ["C", "8j", 0.0799, 0.1783, 0.9463], ["C", "8j", 0.0801, 0.271, 0.9448], ["C", "8j", 0.2212, 0.341, 0.3294], ["Cl", "4i", 0.3364, 0, 0.8606], ["Cl", "8j", 0.1203, 0.1389, 0.6113], ["Cl", "8j", 0.1196, 0.3566, 0.4239], ["Cl", "8j", 0.2049, 0.232, 0.2782]]}}, "measured": ["Measured at 130 K: a = 10.508 Å, b = 14.833 Å, c = 12.508 Å and β = 99.77° (Journal of the American Chemical Society, 1998; COD 4116845). The relaxed volume is 4.6% smaller. In the measured cell, the relaxed fractional coordinates put every atom but H within 0.20 Å of its measured place, and every H within 0.37 Å. A measured place of H is often rough, above all where it was found with X-rays, which hardly see H and put it too near the atom that it is bonded to."], "notes_on_the_results": {"notes": ["DFT reaches this structure both by itself and after a learned potential has taken the relaxation's first steps. No distortion of lower symmetry was looked for, except any that an order of spins or orbitals brings, so the crystal may be unstable against one.", "The strongest bonds, judged by their lengths, form separate H₂₂SiC₂₀N₄ and CHCl₃ groups and single Cl atoms, and the shortest contact between those is H–Cl at 2.22 Å. Between atoms other than H it is C–Cl at 3.29 Å.", "No moments survive from a start with parallel spins.", "The band gap is direct, at the zone-boundary point k = (0.5, 0.5, 0). The valence bands are as high at the zone-boundary point k = (0.5, 0.5, −0.5), to within 0.01 eV. Here k is in the reciprocal axes of the conventional cell."]}, "run_times": {"relaxation_and_ground_state": ["The learned potential PET-MAD, first guess at the structure, which DFT may not use (69 atoms): 39 s on 4 vCPUs (AMD EPYC).", "r²SCAN+rVV10 single point, 2 runs (69 atoms, 12 k-points, spin-polarised): 31 s each on 16 vCPUs (Intel Xeon).", "r²SCAN+rVV10 relaxation, 3 runs (69 atoms): from 28 s (8 k-points, 11 steps) to 32 s (45 k-points, 2 steps) on 16 vCPUs (Intel Xeon), summing to 92 s.", "r²SCAN+rVV10 single point with band energies, 2 runs (69 atoms, 12 k-points): 34 s (bands at 31 k-points) and 57 s (bands at 58 k-points) on 16 vCPUs (Intel Xeon).", "Together these used 68 vCPU-minutes."]}}